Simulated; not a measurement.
{"formula": "C4H6MnO5", "space_group": "Pna2_1", "property": "band gap and magnetic moments under pressure", "method": {"name": "r²SCAN+U+rVV10 (U = 1.7 eV on Mn), from cells of slightly less and more volume with the shape and atoms relaxed, at 0 K", "program": "dft", "known_error": "In our tests of r²SCAN on nine mostly stiff crystals without moments, the gap's dE/d ln V was on average 1.0 eV from the measured one and its dE/dP 7 meV per GPa, though a soft crystal's error per GPa can be many times that, and those tests say nothing of a magnet's slopes."}, "notes": ["The remaining notes are on the crystal's structure and ground state.", "In our tests on oxides of divalent Mn or Ni, the gap in r²SCAN with a U was mostly too narrow, by up to 1.8 eV.", "r²SCAN+U+rVV10 can choose the wrong magnetic order, or give one to a crystal that really has none."], "values": {"gap_slope_with_pressure_meV_per_GPa": -136, "gap_slope_with_log_volume_eV": 4.21, "least_direct_gap_slope_with_log_volume_eV": 4.36, "log_moment_slope_with_log_volume": 0.03, "hydrostatic_bulk_modulus_GPa": 31.0}, "structure": {"cell": {"a": 8.054, "b": 8.24, "c": 9.45}, "sites": [["Mn", "4a", 0.2172, 0.2177, 0], ["H", "4a", -0.0042, 0.3563, 0.2389], ["H", "4a", 0.0302, 0.7528, 0.9839], ["H", "4a", 0.0027, 0.0441, 0.1573], ["H", "4a", 0.1566, 0.1815, 0.405], ["H", "4a", 0.1606, 0.3404, 0.5316], ["H", "4a", 0.1818, -0.0011, 0.2177], ["C", "4a", 0.0345, 0.4484, 0.8824], ["C", "4a", 0.0668, 0.4128, 0.3239], ["C", "4a", 0.0902, 0.2876, 0.4443], ["C", "4a", 0.2375, 0.4595, 0.2661], ["O", "4a", 0.029, 0.6507, 0.4713], ["O", "4a", 0.1205, 0.032, 0.1329], ["O", "4a", 0.1794, 0.0715, 0.82], ["O", "4a", 0.1855, 0.4354, 0.8515], ["O", "4a", 0.2052, 0.8752, 0.6648]], "relaxed_in": "r²SCAN+U+rVV10 (U = 1.7 eV on Mn)", "starting_structure": "a measured one from the Crystallography Open Database"}, "ground_state": {"method": "r²SCAN+U+rVV10", "program": "dft", "energy_above_hull_meV_per_atom": 92, "band_gap_eV": 3.65, "magnetic_order": "antiferromagnetic"}, "notes_on_the_results": {"notes": ["With 2% less and more volume (steps of 0.02 in ln V), and the shape and atoms relaxed, in the same magnetic order, the pressure changes by +0.65 and −0.59 GPa, which is a bulk modulus of 31.0 GPa. Each 1% of volume changes a by 0.40%, b by 0.40% and c by 0.20%.", "The r²SCAN+U+rVV10 gap changes by −81 meV when squeezed and by +87 meV when stretched, so dE/d ln V is 4.21 eV and dE/dP is −135.9 meV per GPa.", "The least direct gap changes by −84 meV when squeezed and by +90 meV when stretched, so its dE/d ln V is 4.36 eV and its dE/dP is −140.9 meV per GPa.", "The integral of the spin density's size, which is 0.31 μB per atom, changes by −0.06% when squeezed and by +0.06% when stretched, so d ln m/d ln V is 0.03."]}, "run_times": {"this_property": ["r²SCAN+U+rVV10 relaxation in a fixed cell, 8 runs (64 atoms, 72 k-points, spin-polarised): from 2.6 min (4 steps) to 9.5 min (7 steps) on 16 vCPUs, summing to 41 min.", "r²SCAN+U+rVV10 single point with band energies, 3 runs (64 atoms, 72 k-points, bands at 51 k-points, spin-polarised): 2.8 to 3.1 min each on 16 vCPUs (Intel Xeon), summing to 8.8 min.", "Together these used 13 vCPU-hours."]}}